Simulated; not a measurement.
{"fragment": "CHCCHC", "formula": "C4H2", "face": "Ni(111)", "about": "Part of a network of reactions for the thermal atomic layer deposition of Ni on itself. The slab was cut from the crystal at rev-vdW-DF2's lattice (a = 3.497 Å), and is 6.1 Å thick, with its lowest 50% of atoms held. It's a magnet in rev-vdW-DF2, with up to 0.7 μB on an atom, and the learned potentials that proposed its structures take no spin. In rev-vdW-DF2's tests of this slab with Cl, CO and an adatom, a finer k-mesh than the energies' moved an energy of adsorption by up to 0.01 eV (0.8%), a wider cell (where the site was the same) by 0.007 eV (0.4%), and more held layers by 0.01 eV (0.6%), where the percentages are of those energies' mean size. r²SCAN+rVV10 makes the clean slab a stronger magnet than rev-vdW-DF2 does (0.81 μB an atom against 0.65), and can stand apart on it: counted from CH₄ and H₂, it puts a C atom 0.48 eV higher, against at most 0.13 on the pure metals without spin.", "method": "Plane-wave PAW DFT. rev-vdW-DF2 made the structures and vibrations, from starts that learned potentials proposed, and r²SCAN+rVV10, optB88-vdW and RPBE are single points on those structures. optB88-vdW is close kin to rev-vdW-DF2, so their agreement shows little, and RPBE has no dispersion, so it binds large fragments too weakly. A star marks what is adsorbed. Each fragment is alone in its cell on a clean face, where a film that grows is crowded and rough. Energies are electronic, with no zero-point energy unless they say so. The slab is Ni64, with its lowest 32 atoms held, in a cell of 0.85 nm² by 22.5 Å, with a dipole correction. Its k-mesh is 2×2 shifted for structures and 3×3 shifted for energies, which are extrapolated from a Gaussian smearing of 0.2 eV. Each energy had a search for lower electronic states. rev-vdW-DF2's also tested for a magnet, and the other methods have spin only where it found one. Free molecules and solids were relaxed in rev-vdW-DF2 too, in cells and meshes of their own, and each method has one cutoff for them and the slab. Atoms count as bonded within 1.22 times the sum of their covalent radii plus 0.1 Å, and hollows of different stacking aren't told apart. Wavenumbers are with the slab held still, so by the reduced mass the stretch of a bond to one of its atoms is too low, by up to about half where that atom is much the lighter.", "search": "The learned potential PET-MAD relaxed 112 starts, which were made by docking it at random sites. It then tried 64 changes to the lowest. Another learned potential relaxed 144 more starts. DFT relaxed 2 of the proposed structures.", "known_errors": ["Against 9 binding energies of H, O and small molecules on Ru, Rh and Ir, derived from measurements, the mean absolute error was 0.33 eV (29% of the mean size) in rev-vdW-DF2, 0.49 (43%) in r²SCAN+rVV10, 0.33 (29%) in optB88-vdW and 0.29 (25%) in RPBE. In rev-vdW-DF2, all of them were too strong. RPBE's error is mostly that of NH₃ and two alkanes, which it binds too weakly or not at all. In rev-vdW-DF2, 7 differences between them of over 0.2 eV (0.61 on average) were 25% off, and 100% had the right sign. So rev-vdW-DF2 missed our pass mark (0.2 eV and 25%, with differences under 50% off and 85% right in sign). Trends between faces are barely tested. No measured case had a halogen, a precursor or a large ligand, or was on Mo or a compound.", "A random 75 early fragments were searched again, about three times as hard and from another seed. In rev-vdW-DF2 that found a state over 0.1 eV lower (3% of a mean formation energy) in 6 of them, by at most 0.8 eV. The larger ones among them had had about 50 to 65 starts on PET-MAD, where later ones have 112."], "first_starts_that_became_something_else_on_PET-MAD": {"CCHCHC*": 2, "CHCCCH*": 2}, "formation_energy_eV": {"reaction": "4 CH4(g) → CHCCHC* + 7 H2(g)", "rev-vdW-DF2": 4.85, "r²SCAN+rVV10": 5.48, "optB88-vdW": 5.01, "RPBE": 6.37, "range": "1.52 eV, 28% of their mean size (0.63 eV without RPBE)", "signs": "agree"}, "in_rev-vdW-DF2": {"bonded": "C to 3 Ni (×3); C to 1 Ni", "bonds_to_the_slab_Å": {"C1–Ni(s)": [1.84, 1.85, 1.95], "C2–Ni(s)": [2.05], "C4–Ni(s)": [1.93, 2.03, 2.14], "C5–Ni(s)": [2.0, 2.01, 2.06]}, "own_bonds_Å": {"C1–C2": 1.42, "C2–H3": 1.1, "C2–C4": 1.44, "C4–C5": 1.38, "C5–H6": 1.1}, "bader_charge_e": -0.92, "bader_charges_e": {"C1": -0.42, "C2": -0.03, "H3": 0.08, "C4": -0.33, "C5": -0.31, "H6": 0.09}, "work_function_eV": {"clean": 5.33, "with_it": 4.76}, "d_band_centre_of_the_bonded_atoms_when_clean_eV": -1.46, "moment_of_the_cell_μB": {"clean": 41.45, "with_it": 38.92}, "largest_move_of_a_slab_atom_Å": 0.15, "wavenumbers_cm-1": "216 245 266 349 408 417 483 495 586 727 786 883 958 1125 1246 1446 2982 3033", "poses_and_their_eV_above_it_on_the_structures_mesh": [["C to 3 Ni (×3); C to 1 Ni", 0.0], ["C to 3 Ni (×3); C to 1 Ni", 0.03]], "structure_Å": "C1 0.00 0.00 1.23; C2 -0.89 0.81 2.00; H3 -1.50 0.44 2.83; C4 -1.05 2.11 1.42; C5 -1.26 3.47 1.48; H6 -1.22 4.06 2.41; Ni(s) -0.01 -1.48 0.15; Ni(s) -1.36 0.67 0.02; Ni(s) 1.27 0.64 0.05; Ni(s) -2.58 2.84 0.11; Ni(s) 0.06 2.85 0.03; Ni(s) -1.26 4.93 0.10"}, "run_times": ["a search for a fragment's poses with the learned potential PET-MAD (70 atoms): 425 s on 16 vCPUs (AMD EPYC).", "relaxations with a learned potential, and not DFT (70 atoms): 9 s on one shared H100.", "rev-vdW-DF2 relaxation of a slab, 3 runs (64 to 70 atoms): 78 to 513 s each on 16 vCPUs (AMD EPYC, Intel Xeon).", "rev-vdW-DF2 single point on a slab, with a search for lower electronic states, 3 runs (64 to 70 atoms): 145 to 236 s each on 16 vCPUs (AMD EPYC, Intel Xeon).", "r²SCAN+rVV10 single point on a slab, with a search for lower electronic states, 2 runs (64 to 70 atoms): 450 to 550 s each on 16 vCPUs (AMD EPYC, Intel Xeon).", "optB88-vdW single point on a slab, with a search for lower electronic states, 2 runs (64 to 70 atoms): 158 to 209 s each on 16 vCPUs (AMD EPYC).", "RPBE single point on a slab, with a search for lower electronic states, 2 runs (64 to 70 atoms): 316 to 427 s each on 16 vCPUs (Intel Xeon).", "rev-vdW-DF2 force constants of an adsorbate by finite differences in the DFT code (70 atoms): 738 s on 16 vCPUs (AMD EPYC)."]}